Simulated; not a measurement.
{"formula": "CaMoO4", "space_group": "I4_1/a", "property": "the optical frequencies, with the atoms that move in each", "method": {"name": "lattice dynamics at Γ, starting from the crystal as relaxed in BEEF-vdW", "program": "VASP 6.6.1", "run_in": "BEEF-vdW", "as_run": ["VASP calculated the vibrations at Γ from displacements in BEEF-vdW, for the relaxed crystal."], "in_general": "The harmonic frequencies at the zone centre of the primitive cell are calculated in the ground state's own method and magnetic order, for a metal or an insulator. They leave out the longitudinal shift, anharmonicity and the rest of the zone, so they can't show that a crystal is stable. Against 15 or more crystals' measurements, r²SCAN's and HSE06's highest frequency was typically 2 or 3% off, more if soft. Our DFT code gives the force constants, or VASP the forces on displaced atoms, from which our own scripts take them. The scripts impose the crystal's symmetry and the acoustic sum rule, and find the modes."}, "notes": ["VASP calculated the vibrations at Γ from displacements in BEEF-vdW, for the relaxed crystal."], "structure": {"origin_choice": 2, "cell": {"a": 5.311, "c": 11.67}, "sites": [["Ca", "4a", 0, 0.25, 0.125], ["Mo", "4b", 0, 0.25, 0.625], ["O", "16f", 0.1444, 0.0068, 0.708]], "relaxed_in": "BEEF-vdW", "starting_structure": "a measured one from the Crystallography Open Database"}, "values": {"lowest_optical_vibration_at_Γ_in_cm⁻¹": 114, "highest_vibration_at_Γ_without_the_longitudinal_shift_in_cm⁻¹": 854}, "notes_on_the_results": {"notes": ["Optical vibrations at Γ in cm⁻¹, each with the element that has the largest share of its kinetic energy: 114 (73% Mo), 135 (×2, 58% Mo), 147 (×2, 96% O), 160 (76% Ca), 163 (×2, 86% Ca), 169 (×2, 78% Ca), 179 (95% Ca), 192 (100% O), 241 (×2, 93% O), 248 (84% O), 259 (100% O), 299 (×2, 84% O), 307 (100% O), 308 (98% O), 378 (95% O), 383 (×2, 92% O), 399 (100% O), 405 (97% O), 746 (82% O), 763 (×2, 79% O), 764 (×2, 77% O), 815 (78% O), 853 (100% O), 854 (100% O). In a polar crystal these are the transverse frequencies.", "Each element's frequency in cm⁻¹, if one of its atoms moved in every primitive cell, all in step, with the other atoms held, as a root mean square over sites and directions: Ca 165, Mo 381 and O 485. The root mean square of all the frequencies at Γ, with the three acoustic ones as zero, is 431 cm⁻¹."]}, "run_times": {"this_calculation": ["VASP, BEEF-vdW forces in one displaced cell for Γ phonons, 14 runs (12 atoms, 75 k-points): 96 s to 4.8 min each on 16 vCPUs, summing to 36 min."]}}